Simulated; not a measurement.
{"formula": "MgFeRhPt", "space_group": "F-43m", "property": "orbital make-up of the electronic states", "method": {"name": "r²SCAN, with Löwdin's projections of the states", "program": "our DFT code", "known_error": "In our tests on 61 crystals, our DFT code and VASP agreed within 0.05 eV on a centre and 1 point on a share nine times in ten, but another choice of orbitals often changes a share by 10 to 60% of itself, and typically moves a centre by 0.1 eV, or by 0.3 for an early metal's d and 0.7 for a metal's p."}, "notes": ["Our DFT code projects the states on free atoms' orbitals, made orthogonal by Löwdin's method, and our own script averages over energy, so counts and shares are approximate.", "A shell's centre is the mean energy of the middle 80% of its filled states, over all its element's atoms, and its marks are the means around their 10% and 90% points. Its count includes its share of the bonds, so a formally empty shell has one too.", "Energies are from the Fermi level, and states are counted down to −12 eV. A shell may have gaps between its marks, so its centre is a mean and needn't be a level. Weight in a distant band can pull a mark far out, and the centre too.", "Densities of states are of both spins, and are converged to about 5%, except beside narrow peaks and in dips. Those at the Fermi level are averaged over about 0.1 eV, so beside a steep edge they take in its tail.", "The rest of the states lies in shells that aren't named, such as most elements' outer s, or in no orbital, as between the atoms. Most metals' empty p shells aren't projected on, so their neighbours' counts and shares take in part of that weight.", "These states are calculated without spin–orbit coupling, which would split Pt 5d.", "The remaining notes are on the crystal's structure and ground state.", "r²SCAN puts the magnetic metals Cr, Fe and Co too low in energy beside many of their compounds, so one that has been made can seem unstable, most of all where that element is among its competing phases.", "The magnetic orders were compared without spin–orbit coupling, which is strong on Rh, and can change which is lowest.", "r²SCAN can give a metal moments that are too large, or that the real one lacks, and can choose the wrong order."], "caution": "The crystal's structure or ground state is in some doubt; see the notes after the results.", "structure": {"cell": {"a": 6.114}, "sites": [["Mg", "4a", 0, 0, 0], ["Fe", "4b", 0.5, 0.5, 0.5], ["Rh", "4c", 0.25, 0.25, 0.25], ["Pt", "4d", 0.75, 0.75, 0.75]], "relaxed_in": "r²SCAN", "starting_structure": "a calculated one from the Alexandria database"}, "values": {"filled_shells": {"Fe 3d": {"electrons_per_atom": 6.4, "centre_eV": -4.32, "lower_mark_eV": -5.9, "upper_mark_eV": -1.8}, "Rh 4d": {"electrons_per_atom": 8.6, "centre_eV": -2.88, "lower_mark_eV": -5.2, "upper_mark_eV": -1.6}, "Pt 5d": {"electrons_per_atom": 9.2, "centre_eV": -4.08, "lower_mark_eV": -5.7, "upper_mark_eV": -2.1}}, "states_at_the_fermi_level_per_eV_per_atom": 0.83, "mean_states_per_eV_per_atom_in_ranges_from_the_fermi_level": {"−1.5 to 0 eV": 0.33, "−0.3 to 0 eV": 0.35, "0 to 0.3 eV": 1.0, "0 to 1.5 eV": 0.92}, "shares_at_the_fermi_level_percent": {"Fe 3d": 41, "Rh 4d": 28, "Pt 5d": 18, "the rest": 13}, "states_at_the_fermi_level_per_eV_per_atom_of_its_element": {"Fe 3d": 1.36, "Rh 4d": 0.92, "Pt 5d": 0.6}}, "ground_state": {"method": "r²SCAN", "program": "our DFT code", "energy_above_hull_meV_per_atom": 80, "magnetic_order": "ferromagnetic"}, "notes_on_the_results": {"notes": ["Within 1.5 eV of the Fermi level the density of states, per eV and atom and averaged over about 0.1 eV, is highest (1.50) at +1.00 eV. It stays above half of that from −0.03 to +1.13 eV. Within 1.5 eV of the Fermi level it is lowest (0.079) at −0.35 eV.", "The remaining notes are on the crystal's structure and ground state.", "Spin–orbit coupling takes the ground state's density of states at the Fermi level from 0.83 to 0.66 per eV per atom. So large a change may come from a sharp peak, and is then unreliable."]}, "run_times": {"this_property": ["Our DFT code, r²SCAN single point with density of states (4 atoms, 10×10×10 k-mesh, 19×19×19 k-mesh for the density of states, spin-polarised): 44 s on 4 vCPUs (Intel Xeon)."]}}